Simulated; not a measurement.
{"formula": "KPb2Cl5", "space_group": "P2_1/c", "property": "the elastic constants, and the bulk, shear and Young's moduli, in a hybrid", "method": {"name": "small strains in a hybrid, starting from the crystal as relaxed in r²SCAN0", "program": "dft", "run_in": "r²SCAN0", "as_run": ["The DFT code strained the relaxed crystal in r²SCAN0. Its stresses are corrected for a coarse k-mesh by runs of r²SCAN."], "in_general": "The crystal is strained slightly along each independent direction, in the hybrid that relaxed it and its own magnetic order. Each cell's atoms are relaxed on a coarse k-mesh, and r²SCAN's change of stress on a fine one corrects for that, except in a magnetic or correlated insulator, or where a strain nearly closes r²SCAN's gap. The moduli are Hill's means at 0 K. The DFT code relaxes the crystal and each strained cell's atoms, and gives the stresses. Our own scripts combine them and fit the constants."}, "notes": ["The DFT code strained the relaxed crystal in r²SCAN0. Its stresses are corrected for a coarse k-mesh by runs of r²SCAN."], "values": {"bulk_modulus_in_GPa": 24, "shear_modulus_in_GPa": 12, "Young's_modulus_in_GPa": 32}, "structure": {"cell": {"a": 8.843, "b": 7.994, "c": 12.541, "beta": 90.06}, "sites": [["K", "4e", 0.0093, 0.0471, 0.3292], ["Pb", "4e", 0.244, 0.5652, 0.4947], ["Pb", "4e", 0.5096, -0.0021, 0.3257], ["Cl", "4e", 0.0406, 0.176, 0.0832], ["Cl", "4e", 0.2646, 0.6892, 0.72], ["Cl", "4e", 0.2672, 0.1519, 0.8118], ["Cl", "4e", 0.2777, 0.5407, 0.9984], ["Cl", "4e", 0.4579, 0.1646, 0.0997]], "relaxed_in": "r²SCAN0", "starting_structure": "a measured one from the Crystallography Open Database"}, "notes_on_the_results": {"notes": ["Elastic constants in GPa (atoms relaxed under strains of about 1%, x along a and y in the plane of a and b): C₁₁ = 44.9, C₁₂ = 17.1, C₁₃ = 20.2, C₂₂ = 32.7, C₂₃ = 14.6, C₃₃ = 40.7, C₄₄ = 12.7, C₅₅ = 12.4, C₆₆ = 15.1, C₁₅ = 1.5, C₂₅ = 0.7, C₃₅ = 0.5, C₄₆ = 0.2.", "A polycrystal, by Hill's mean: bulk modulus 24.3 GPa, shear modulus 12.3 GPa, Young's modulus 31.6 GPa, Poisson's ratio 0.28.", "Held at the hybrid's lattice and not its own, and with its atoms relaxed, r²SCAN gives a bulk modulus of 25.1 GPa and a shear modulus of 12.3 GPa."]}, "run_times": {"this_calculation": ["r²SCAN relaxation in a fixed cell for the elastic constants, 9 runs (32 atoms, 24 k-points): from 59 s (6 steps) to 2.5 min (7 steps) on 16 vCPUs, summing to 15 min.", "r²SCAN0 relaxation in a fixed cell for the elastic constants, 8 runs (32 atoms, 4 k-points): from 11 min (7 steps) to 22 min (5 steps) on 16 vCPUs, summing to 1.9 h.", "r²SCAN single point for the elastic constants, 8 runs (32 atoms, 4 k-points): 10 to 21 s each on 4 vCPUs, summing to 2.0 min.", "r²SCAN single point for the elastic constants, 8 runs (32 atoms, 24 k-points): 9 to 18 s each on 16 vCPUs, summing to 1.9 min.", "Together these used 35 vCPU-hours."]}}